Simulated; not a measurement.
{"formula": "C2H4F2O6Pb2S2", "space_group": "C2/c", "property": "electric field gradients and quadrupole couplings", "method": {"name": "r²SCAN+rVV10", "program": "dft", "known_error": "In our tests on 74 crystals, 83 quadrupole couplings of various elements lay typically 10% from the measured ones, and within 25% four times in five, though small ones can be far off."}, "notes": ["The gradients are for atoms at rest. Vzz is the tensor's principal value of largest size. A coupling is the size of eQVzz/h, for the isotope's tabulated quadrupole moment Q (Stone, IAEA, INDC(NDS)-0833, 2021). A site's number counts its element's sites in the structure's order.", "Spin–orbit coupling is left out, which can move the gradients at and beside Pb. In our tests it moved some heavy elements' by next to nothing, and Bi's in Bi₂Se₃ by over half.", "We haven't compared a gradient at Pb with measurement, so the known error doesn't cover it.", "Our tests had no ²H. Where water or a CH₃, NH₃ or NH₄ group turns, a measured coupling is an average, and can be far smaller.", "The remaining notes are on the crystal's structure and ground state.", "The gap in r²SCAN+rVV10 is typically 20 to 30% too narrow, by our tests.", "With spin–orbit coupling a gap in r²SCAN+rVV10 is usually too narrow, so it needn't be nearer the real one than the gap without."], "structure": {"cell": {"a": 21.542, "b": 4.591, "c": 8.784, "beta": 100.11}, "sites": [["Pb", "8f", 0.1942, 0.0184, 0.352], ["H", "8f", 0.025, 0.2532, 0.6153], ["H", "8f", 0.0288, 0.2532, 0.4139], ["C", "8f", 0.0269, 0.3902, 0.5146], ["O", "8f", 0.0969, 0.2431, 0.1904], ["O", "8f", 0.1024, 0.2481, 0.9156], ["O", "8f", 0.1506, 0.3573, 0.5823], ["S", "8f", 0.1, 0.424, 0.0543], ["F", "8f", 0.2478, 0.4606, 0.8751]], "relaxed_in": "r²SCAN+rVV10", "starting_structure": "a measured one from the Crystallography Open Database"}, "values": {"sites": {"Pb": {"Vzz_1e21_V_per_m2": 8.9, "asymmetry": 0.55}, "H1": {"Vzz_1e21_V_per_m2": 2.69, "asymmetry": 0.03, "isotope": "2H", "quadrupole_coupling_size_MHz": 0.186, "highest_NQR_line_MHz": 0.141}, "H2": {"Vzz_1e21_V_per_m2": 2.67, "asymmetry": 0.03, "isotope": "2H", "quadrupole_coupling_size_MHz": 0.185, "highest_NQR_line_MHz": 0.14}, "C": {"Vzz_1e21_V_per_m2": 1.84, "asymmetry": 0.78}, "O1": {"Vzz_1e21_V_per_m2": 12.3, "asymmetry": 0.3, "Vzz_axis": "towards a neighbouring S", "isotope": "17O", "quadrupole_coupling_size_MHz": 7.64, "highest_NQR_line_MHz": 2.25}, "O2": {"Vzz_1e21_V_per_m2": 12.5, "asymmetry": 0.31, "Vzz_axis": "towards a neighbouring S", "isotope": "17O", "quadrupole_coupling_size_MHz": 7.75, "highest_NQR_line_MHz": 2.28}, "O3": {"Vzz_1e21_V_per_m2": 12.5, "asymmetry": 0.07, "Vzz_axis": "towards a neighbouring S", "isotope": "17O", "quadrupole_coupling_size_MHz": 7.75, "highest_NQR_line_MHz": 2.32}, "S": {"Vzz_1e21_V_per_m2": -2.61, "asymmetry": 0.16, "isotope": "33S", "quadrupole_coupling_size_MHz": 4.38, "highest_NQR_line_MHz": 2.2}, "F": {"Vzz_1e21_V_per_m2": -1.33, "asymmetry": 0.78}}}, "ground_state": {"method": "r²SCAN+rVV10", "program": "dft", "energy_above_hull_meV_per_atom": 96, "magnetic_order": "none"}, "notes_on_the_results": {"notes": ["By Löwdin's projections, O1's p orbital along the axis of Vzz holds 1.45 electrons, and the two across it 1.77 each on average; O2's p orbital along the axis of Vzz holds 1.44 electrons, and the two across it 1.77 each on average; O3's p orbital along the axis of Vzz holds 1.44 electrons, and the two across it 1.77 each on average. These counts move charge from anions to cations, so they compare only between sites with like neighbours, and to about 0.03 electron. In our tests such counts followed large changes of a gradient, but not always those of about 10%."]}, "run_times": {"this_property": ["r²SCAN+rVV10 single point with electric field gradients (36 atoms, 120 k-points): 15 s on 16 vCPUs (AMD EPYC).", "r²SCAN+rVV10 single point (36 atoms, 120 k-points): 26 s on 16 vCPUs (AMD EPYC).", "Together these used 11 vCPU-minutes."]}}